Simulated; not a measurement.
{"material": "amorphous Ta₀.₉Nb₀.₁O₂.₅ on 4H-SiC", "family": "amorphous insulators on GaN and silicon carbide", "design": {"channel": "4H-SiC", "host": "Ta", "guest": "Nb", "share": 0.1, "nitrogen": 0}, "what": "one periodic stack of amorphous Ta₀.₉Nb₀.₁O₂.₅ and 4H-SiC(0001), with two interfaces", "formula": "Nb3Ta23C120H24O77Si120", "method": "Quenched from the melt with the learned potential PET-MAD, and partly relaxed in r²SCAN with the channel's inner planes held. The barriers use this stack's line-up, HSE06 edges for the channel, and dielectric-dependent PBE0 edges for the vibrating glass. The channel is two mirrored halves, whose backs are capped with hydrogen and face each other across a gap.", "check_against_measurements": {"summary": "Barriers for holes were compared with 18 photoemission values from three groups, mostly of simple oxides on GaN. A change of insulator within one group's values was 0.63 eV off, against 1.03 eV for predicting no change, but among the metal oxides alone it was hardly better than predicting no change. Barriers for electrons failed the same check (1.6 eV off, no better than no change), and oxynitrides, the interface's own dipole and the other properties are unchecked.", "properties": {"barrier for holes": {"bar": "missed, with an error in a change of 0.63 eV, where 0.5 was allowed and predicting no change gives 1.03", "least_change_taken_as_resolved": "0.65 eV"}}, "failed": {"barrier for electrons": "an error in a change of 1.63 eV, against a bar of 0.50 and 1.60 for predicting no change"}}, "known_limit": "Against 12 measured cases on GaN and SiC, ten of this method's conduction edges were within about 0.8 eV, as often high as low. MgO's was about 3 eV too low, and that of an oxide of Al and Ti 1.5 eV too high. So a change in the barrier for electrons between insulators was no better than predicting none.", "caveats": ["By our own rule, a cell is partly crystallised if its cations' strongest Bragg peak is over half a perfect crystal's. Glassy ones have 0.15 to 0.4 of it, and some lie between.", "The hybrid's gaps of these glasses can miss those of real films by about 2 eV either way. Silica's is 9.9 eV against a measured 8.9 (Afanas'ev and Stesmans, 2000), and MgO's barriers on GaN are 2.3 eV for holes and 0.1 for electrons, against a measured 1.2 and 2.8 (Supardan and colleagues, 2019)."], "quench_ps": 13.8, "partly_crystallised": false, "strongest_bragg_peak_of_the_cations": 0.362, "barriers_ev": {"electrons": 0.548, "holes": 1.765}, "r2scan_gap_at_one_k_point_ev": 2.276, "largest_force_left_ev_angstrom": 0.085, "structure_from_learned_potential": {"lattice_angstrom": [[9.228, 5.328, 0.0], [-9.228, 5.328, 0.0], [0.0, 0.0, 46.633]], "sites_fractional": [["Si", 0.0028, 0.5028, 0.5862], ["Si", 0.1707, 0.8409, 0.5883], ["Si", 0.9984, 0.0039, 0.5884], ["Si", 0.1687, 0.3376, 0.5872], ["Si", 0.3344, 0.6675, 0.5882], ["Si", 0.3338, 0.1686, 0.5873], ["Si", 0.4995, 0.503, 0.5882], ["Si", 0.669, 0.8391, 0.5881], ["Si", 0.5024, 0.0085, 0.5876], ["Si", 0.6702, 0.3381, 0.5853], ["Si", 0.8369, 0.6685, 0.5889], ["Si", 0.8329, 0.1693, 0.5868], ["C", 0.1692, 0.6716, 0.5748], ["C", 0.3352, 0.0035, 0.5735], ["C", 0.1661, 0.1691, 0.5747], ["C", 0.3349, 0.5025, 0.5735], ["C", 0.5007, 0.8374, 0.5755], ["C", 0.501, 0.3375, 0.5745], ["C", 0.6689, 0.6696, 0.576], ["C", 0.8339, 0.0031, 0.5736], ["C", 0.6684, 0.1703, 0.573], ["C", 0.837, 0.505, 0.5734], ["C", 0.0008, 0.8369, 0.5754], ["C", 0.0014, 0.3355, 0.5741], ["Si", 0.1674, 0.6679, 0.5339], ["Si", 0.3336, 0.0003, 0.5335], ["Si", 0.1662, 0.1668, 0.5339], ["Si", 0.3337, 0.5003, 0.5335], ["Si", 0.5, 0.8341, 0.5342], ["Si", 0.4997, 0.334, 0.5337], ["Si", 0.6672, 0.6671, 0.5343], ["Si", 0.8334, 0.0004, 0.5335], ["Si", 0.6667, 0.1668, 0.5331], ["Si", 0.8341, 0.5013, 0.5333], ["Si", 1.0, 0.8339, 0.5342], ["Si", 0.0002, 0.3335, 0.5335], ["C", 0.1667, 0.5, 0.5203], ["C", 0.3333, 0.8333, 0.5203], ["C", 0.1667, 1.0, 0.5203], ["C", 0.3333, 0.3333, 0.5203], ["C", 0.5, 0.6667, 0.5203], ["C", 0.5, 0.1667, 0.5203], ["C", 0.6667, 0.5, 0.5203], ["C", 0.8333, 0.8333, 0.5203], ["C", 0.6667, 1.0, 0.5203], ["C", 0.8333, 0.3333, 0.5203], ["C", 0.0, 0.6667, 0.5203], ["C", 0.0, 0.1667, 0.5203], ["Si", 0.1667, 0.5, 0.4797], ["Si", 0.3333, 0.8333, 0.4797], ["Si", 0.1667, 1.0, 0.4797], ["Si", 0.3333, 0.3333, 0.4797], ["Si", 0.5, 0.6667, 0.4797], ["Si", 0.5, 0.1667, 0.4797], ["Si", 0.6667, 0.5, 0.4797], ["Si", 0.8333, 0.8333, 0.4797], ["Si", 0.6667, 1.0, 0.4797], ["Si", 0.8333, 0.3333, 0.4797], ["Si", 0.0, 0.6667, 0.4797], ["Si", 0.0, 0.1667, 0.4797], ["C", 0.1667, 0.6667, 0.4661], ["C", 0.3333, 0.0, 0.4661], ["C", 0.1667, 0.1667, 0.4661], ["C", 0.3333, 0.5, 0.4661], ["C", 0.5, 0.8333, 0.4661], ["C", 0.5, 0.3333, 0.4661], ["C", 0.6667, 0.6667, 0.4661], ["C", 0.8333, 0.0, 0.4661], ["C", 0.6667, 0.1667, 0.4661], ["C", 0.8333, 0.5, 0.4661], ["C", 0.0, 0.8333, 0.4661], ["C", 0.0, 0.3333, 0.4661], ["Si", 0.1667, 0.6667, 0.4257], ["Si", 0.3333, 0.0, 0.4257], ["Si", 0.1667, 0.1667, 0.4257], ["Si", 0.3333, 0.5, 0.4257], ["Si", 0.5, 0.8333, 0.4257], ["Si", 0.5, 0.3333, 0.4257], ["Si", 0.6667, 0.6667, 0.4257], ["Si", 0.8333, 0.0, 0.4257], ["Si", 0.6667, 0.1667, 0.4257], ["Si", 0.8333, 0.5, 0.4257], ["Si", 0.0, 0.8333, 0.4257], ["Si", 0.0, 0.3333, 0.4257], ["C", 1.0, 0.5, 0.4123], ["C", 0.1667, 0.8333, 0.4123], ["C", 0.0, 0.0, 0.4123], ["C", 0.1667, 0.3333, 0.4123], ["C", 0.3333, 0.6667, 0.4123], ["C", 0.3333, 0.1667, 0.4123], ["C", 0.5, 0.5, 0.4123], ["C", 0.6667, 0.8333, 0.4123], ["C", 0.5, 1.0, 0.4123], ["C", 0.6667, 0.3333, 0.4123], ["C", 0.8333, 0.6667, 0.4123], ["C", 0.8333, 0.1667, 0.4123], ["Si", 1.0, 0.5, 0.3717], ["Si", 0.1667, 0.8333, 0.3717], ["Si", 0.0, 0.0, 0.3717], ["Si", 0.1667, 0.3333, 0.3717], ["Si", 0.3333, 0.6667, 0.3717], ["Si", 0.3333, 0.1667, 0.3717], ["Si", 0.5, 0.5, 0.3717], ["Si", 0.6667, 0.8333, 0.3717], ["Si", 0.5, 1.0, 0.3717], ["Si", 0.6667, 0.3333, 0.3717], ["Si", 0.8333, 0.6667, 0.3717], ["Si", 0.8333, 0.1667, 0.3717], ["C", 0.1667, 0.6667, 0.3582], ["C", 0.3333, 0.0, 0.3582], ["C", 0.1667, 0.1667, 0.3582], ["C", 0.3333, 0.5, 0.3582], ["C", 0.5, 0.8333, 0.3582], ["C", 0.5, 0.3333, 0.3582], ["C", 0.6667, 0.6667, 0.3582], ["C", 0.8333, 0.0, 0.3582], ["C", 0.6667, 0.1667, 0.3582], ["C", 0.8333, 0.5, 0.3582], ["C", 0.0, 0.8333, 0.3582], ["C", 0.0, 0.3333, 0.3582], ["H", 0.1667, 0.6667, 0.3352], ["H", 0.3333, 0.0, 0.3352], ["H", 0.1667, 0.1667, 0.3352], ["H", 0.3333, 0.5, 0.3352], ["H", 0.5, 0.8333, 0.3352], ["H", 0.5, 0.3333, 0.3352], ["H", 0.6667, 0.6667, 0.3352], ["H", 0.8333, 0.0, 0.3352], ["H", 0.6667, 0.1667, 0.3352], ["H", 0.8333, 0.5, 0.3352], ["H", 0.0, 0.8333, 0.3352], ["H", 0.0, 0.3333, 0.3352], ["Si", 0.9991, 0.5009, 0.0002], ["Si", 0.169, 0.8372, 0.9976], ["Si", 0.9972, 0.0029, 0.0002], ["Si", 0.1624, 0.3324, 0.0012], ["Si", 0.3278, 0.6658, 0.9992], ["Si", 0.3311, 0.1714, 0.0002], ["Si", 0.4975, 0.4989, 1.0], ["Si", 0.6627, 0.8364, 0.9992], ["Si", 0.4968, 0.0014, 0.9993], ["Si", 0.664, 0.335, 0.0008], ["Si", 0.8307, 0.6654, 0.9996], ["Si", 0.83, 0.1653, 0.0002], ["C", 0.1647, 0.6699, 0.0132], ["C", 0.3317, 0.003, 0.0125], ["C", 0.1639, 0.1674, 0.0142], ["C", 0.3309, 0.5002, 0.0131], ["C", 0.4951, 0.8332, 0.0129], ["C", 0.4979, 0.3345, 0.0144], ["C", 0.6642, 0.6686, 0.0125], ["C", 0.8299, 0.9994, 0.0139], ["C", 0.6641, 0.1665, 0.013], ["C", 0.8328, 0.5008, 0.0138], ["C", 0.0001, 0.8348, 0.0115], ["C", 0.9964, 0.3324, 0.0138], ["Si", 0.1665, 0.6679, 0.0536], ["Si", 0.333, 0.0002, 0.0535], ["Si", 0.1663, 0.1668, 0.0543], ["Si", 0.3331, 0.5002, 0.0538], ["Si", 0.4989, 0.8332, 0.0535], ["Si", 0.4996, 0.3335, 0.0543], ["Si", 0.6662, 0.6671, 0.0535], ["Si", 0.8326, 0.9997, 0.054], ["Si", 0.6661, 0.1664, 0.0538], ["Si", 0.8335, 0.5003, 0.054], ["Si", 0.0004, 0.8334, 0.0531], ["Si", 0.9992, 0.333, 0.0541], ["C", 0.1667, 0.5, 0.0674], ["C", 0.3333, 0.8333, 0.0674], ["C", 0.1667, 1.0, 0.0674], ["C", 0.3333, 0.3333, 0.0674], ["C", 0.5, 0.6667, 0.0674], ["C", 0.5, 0.1667, 0.0674], ["C", 0.6667, 0.5, 0.0674], ["C", 0.8333, 0.8333, 0.0674], ["C", 0.6667, 1.0, 0.0674], ["C", 0.8333, 0.3333, 0.0674], ["C", 0.0, 0.6667, 0.0674], ["C", 0.0, 0.1667, 0.0674], ["Si", 0.1667, 0.5, 0.108], ["Si", 0.3333, 0.8333, 0.108], ["Si", 0.1667, 1.0, 0.108], ["Si", 0.3333, 0.3333, 0.108], ["Si", 0.5, 0.6667, 0.108], ["Si", 0.5, 0.1667, 0.108], ["Si", 0.6667, 0.5, 0.108], ["Si", 0.8333, 0.8333, 0.108], ["Si", 0.6667, 1.0, 0.108], ["Si", 0.8333, 0.3333, 0.108], ["Si", 0.0, 0.6667, 0.108], ["Si", 0.0, 0.1667, 0.108], ["C", 0.1667, 0.6667, 0.1215], ["C", 0.3333, 0.0, 0.1215], ["C", 0.1667, 0.1667, 0.1215], ["C", 0.3333, 0.5, 0.1215], ["C", 0.5, 0.8333, 0.1215], ["C", 0.5, 0.3333, 0.1215], ["C", 0.6667, 0.6667, 0.1215], ["C", 0.8333, 0.0, 0.1215], ["C", 0.6667, 0.1667, 0.1215], ["C", 0.8333, 0.5, 0.1215], ["C", 0.0, 0.8333, 0.1215], ["C", 0.0, 0.3333, 0.1215], ["Si", 0.1667, 0.6667, 0.162], ["Si", 0.3333, 0.0, 0.162], ["Si", 0.1667, 0.1667, 0.162], ["Si", 0.3333, 0.5, 0.162], ["Si", 0.5, 0.8333, 0.162], ["Si", 0.5, 0.3333, 0.162], ["Si", 0.6667, 0.6667, 0.162], ["Si", 0.8333, 0.0, 0.162], ["Si", 0.6667, 0.1667, 0.162], ["Si", 0.8333, 0.5, 0.162], ["Si", 0.0, 0.8333, 0.162], ["Si", 0.0, 0.3333, 0.162], ["C", 1.0, 0.5, 0.1754], ["C", 0.1667, 0.8333, 0.1754], ["C", 0.0, 0.0, 0.1754], ["C", 0.1667, 0.3333, 0.1754], ["C", 0.3333, 0.6667, 0.1754], ["C", 0.3333, 0.1667, 0.1754], ["C", 0.5, 0.5, 0.1754], ["C", 0.6667, 0.8333, 0.1754], ["C", 0.5, 1.0, 0.1754], ["C", 0.6667, 0.3333, 0.1754], ["C", 0.8333, 0.6667, 0.1754], ["C", 0.8333, 0.1667, 0.1754], ["Si", 1.0, 0.5, 0.216], ["Si", 0.1667, 0.8333, 0.216], ["Si", 0.0, 0.0, 0.216], ["Si", 0.1667, 0.3333, 0.216], ["Si", 0.3333, 0.6667, 0.216], ["Si", 0.3333, 0.1667, 0.216], ["Si", 0.5, 0.5, 0.216], ["Si", 0.6667, 0.8333, 0.216], ["Si", 0.5, 1.0, 0.216], ["Si", 0.6667, 0.3333, 0.216], ["Si", 0.8333, 0.6667, 0.216], ["Si", 0.8333, 0.1667, 0.216], ["C", 0.1667, 0.6667, 0.2295], ["C", 0.3333, 0.0, 0.2295], ["C", 0.1667, 0.1667, 0.2295], ["C", 0.3333, 0.5, 0.2295], ["C", 0.5, 0.8333, 0.2295], ["C", 0.5, 0.3333, 0.2295], ["C", 0.6667, 0.6667, 0.2295], ["C", 0.8333, 0.0, 0.2295], ["C", 0.6667, 0.1667, 0.2295], ["C", 0.8333, 0.5, 0.2295], ["C", 0.0, 0.8333, 0.2295], ["C", 0.0, 0.3333, 0.2295], ["H", 0.1667, 0.6667, 0.2524], ["H", 0.3333, 0.0, 0.2524], ["H", 0.1667, 0.1667, 0.2524], ["H", 0.3333, 0.5, 0.2524], ["H", 0.5, 0.8333, 0.2524], ["H", 0.5, 0.3333, 0.2524], ["H", 0.6667, 0.6667, 0.2524], ["H", 0.8333, 0.0, 0.2524], ["H", 0.6667, 0.1667, 0.2524], ["H", 0.8333, 0.5, 0.2524], ["H", 0.0, 0.8333, 0.2524], ["H", 0.0, 0.3333, 0.2524], ["O", 0.9478, 0.474, 0.8693], ["Ta", 0.1567, 0.1986, 0.6989], ["O", 0.725, 0.5775, 0.8423], ["O", 0.5798, 0.3375, 0.8099], ["O", 0.3285, 0.1592, 0.6217], ["O", 0.8759, 0.4937, 0.8136], ["Ta", 0.4849, 0.9947, 0.7525], ["Ta", 0.7036, 0.6783, 0.8776], ["O", 0.5107, 0.0389, 0.6224], ["O", 0.6559, 0.8577, 0.9645], ["O", 0.4854, 0.5046, 0.624], ["O", 0.9789, 0.1435, 0.6803], ["O", 0.1012, 0.5628, 0.7231], ["O", 0.8225, 0.0164, 0.918], ["O", 0.595, 0.0367, 0.7177], ["O", 0.4726, 0.8718, 0.9163], ["O", 0.3581, 0.8084, 0.7284], ["Ta", 0.9878, 0.1513, 0.9374], ["O", 0.8006, 0.4579, 0.9158], ["Ta", 0.7363, 0.3244, 0.7909], ["O", 0.1554, 0.33, 0.9654], ["Nb", 0.8817, 0.0509, 0.8519], ["O", 0.1597, 0.1824, 0.9189], ["O", 0.9798, 0.0068, 0.6236], ["O", 0.3138, 0.877, 0.6745], ["O", 0.1739, 0.0478, 0.6735], ["O", 0.499, 0.0017, 0.9638], ["Ta", 0.8205, 0.0351, 0.7799], ["O", 0.6423, 0.3154, 0.8668], ["O", 0.8163, 0.6462, 0.965], ["O", 0.0028, 0.502, 0.6218], ["O", 0.3567, 0.4022, 0.8237], ["Ta", 0.1543, 0.5071, 0.9375], ["O", 0.7931, 0.9645, 0.7405], ["O", 0.7113, 0.082, 0.6677], ["O", 0.5839, 0.1926, 0.7628], ["O", 0.9668, 0.9579, 0.7771], ["Nb", 0.329, 0.4885, 0.6467], ["O", 0.3183, 0.6048, 0.6783], ["O", 0.0021, 0.3294, 0.9202], ["O", 0.1718, 0.4729, 0.7804], ["Ta", 0.2934, 0.0146, 0.6516], ["Ta", 0.3388, 0.328, 0.9368], ["O", 0.7987, 0.9564, 0.8175], ["O", 0.5118, 0.5131, 0.8704], ["Ta", 0.9094, 0.5511, 0.6494], ["O", 0.1879, 0.0211, 0.8145], ["Ta", 0.1648, 0.0392, 0.771], ["O", 0.2941, 0.966, 0.7643], ["O", 0.7368, 0.864, 0.8686], ["O", 0.6836, 0.8571, 0.6232], ["O", 0.4837, 0.1661, 0.6681], ["Ta", 0.6838, 0.4963, 0.9392], ["O", 0.3253, 0.1882, 0.9656], ["O", 0.0502, 0.6581, 0.675], ["Ta", 0.7758, 0.0577, 0.7083], ["O", 0.3076, 0.6524, 0.9644], ["O", 0.0371, 0.0164, 0.8651], ["O", 0.8266, 0.1532, 0.9648], ["O", 0.9968, 0.0247, 0.9657], ["O", 0.4998, 0.3509, 0.9185], ["O", 0.2542, 0.9446, 0.8968], ["O", 0.1812, 0.8608, 0.6231], ["O", 0.7697, 0.8944, 0.6811], ["O", 0.1083, 0.7842, 0.8442], ["O", 0.1574, 0.337, 0.7233], ["O", 0.6845, 0.3446, 0.6201], ["O", 0.1777, 0.3533, 0.6228], ["Ta", 0.6472, 0.199, 0.6494], ["O", 0.1585, 0.0826, 0.73], ["O", 0.8227, 0.1716, 0.8675], ["O", 0.66, 0.347, 0.9664], ["O", 0.8828, 0.2443, 0.7218], ["O", 0.9874, 0.2146, 0.7727], ["Ta", 0.9263, 0.6085, 0.8478], ["O", 0.6753, 0.1598, 0.9165], ["Ta", 0.78, 0.3097, 0.8886], ["O", 0.3321, 0.6466, 0.6227], ["O", 0.7701, 0.1798, 0.8017], ["O", 0.4945, 0.4842, 0.9647], ["O", 0.0146, 0.4984, 0.9656], ["O", 0.0442, 0.2175, 0.8296], ["O", 0.5972, 0.9461, 0.7747], ["Ta", 0.1849, 0.3311, 0.8024], ["O", 0.8221, 0.1635, 0.622], ["O", 0.847, 0.6545, 0.6245], ["O", 0.359, 0.181, 0.8568], ["O", 0.3032, 0.4765, 0.9221], ["Ta", 0.5047, 0.3715, 0.8443], ["O", 0.1728, 0.6655, 0.9151], ["O", 0.6729, 0.6456, 0.9171], ["O", 0.8771, 0.4127, 0.7611], ["Nb", 0.0364, 0.3997, 0.7463], ["O", 0.8932, 0.708, 0.8804], ["Ta", 0.1888, 0.9912, 0.8536], ["O", 0.305, 0.3454, 0.6742], ["Ta", 0.6447, 0.9923, 0.9373], ["O", 0.2519, 0.2392, 0.7774], ["O", 0.1908, 0.8514, 0.962], ["Ta", 0.2907, 0.8575, 0.9266], ["O", 0.7883, 0.3798, 0.6692], ["Ta", 0.2451, 0.7086, 0.6977], ["Ta", 0.828, 0.0011, 0.6477]]}, "structure_after_r2scan": {"lattice_angstrom": [[9.228, 5.328, 0.0], [-9.228, 5.328, 0.0], [0.0, 0.0, 46.633]], "sites_fractional": [["Si", 0.0027, 0.5007, 0.5863], ["Si", 0.1712, 0.8377, 0.588], ["Si", 0.9992, 0.0016, 0.5882], ["Si", 0.1685, 0.3349, 0.5872], ["Si", 0.3342, 0.6639, 0.5886], ["Si", 0.3343, 0.1657, 0.5876], ["Si", 0.5, 0.5001, 0.588], ["Si", 0.6687, 0.8362, 0.5877], ["Si", 0.5023, 0.0055, 0.5877], ["Si", 0.6699, 0.3353, 0.5855], ["Si", 0.8369, 0.6662, 0.589], ["Si", 0.8324, 0.1665, 0.5866], ["C", 0.1693, 0.6686, 0.5749], ["C", 0.3355, 0.0012, 0.5734], ["C", 0.1669, 0.1671, 0.5748], ["C", 0.3349, 0.4998, 0.5735], ["C", 0.5004, 0.8348, 0.5756], ["C", 0.5011, 0.3347, 0.5745], ["C", 0.6691, 0.6674, 0.5759], ["C", 0.8341, 0.0009, 0.5735], ["C", 0.6681, 0.1679, 0.5731], ["C", 0.8367, 0.5026, 0.5736], ["C", 0.0011, 0.8347, 0.5754], ["C", 0.0011, 0.3333, 0.5743], ["Si", 0.1675, 0.6673, 0.534], ["Si", 0.3337, 0.0, 0.5335], ["Si", 0.1665, 0.1665, 0.534], ["Si", 0.3336, 0.4998, 0.5335], ["Si", 0.4997, 0.8335, 0.5343], ["Si", 0.4997, 0.3335, 0.5338], ["Si", 0.6673, 0.6667, 0.5343], ["Si", 0.8334, 0.0001, 0.5335], ["Si", 0.6666, 0.1664, 0.5332], ["Si", 0.8342, 0.501, 0.5334], ["Si", 1.0, 0.8335, 0.5343], ["Si", 0.0001, 0.3331, 0.5336], ["C", 0.1667, 0.5, 0.5203], ["C", 0.3333, 0.8333, 0.5203], ["C", 0.1667, 1.0, 0.5203], ["C", 0.3333, 0.3333, 0.5203], ["C", 0.5, 0.6667, 0.5203], ["C", 0.5, 0.1667, 0.5203], ["C", 0.6667, 0.5, 0.5203], ["C", 0.8333, 0.8333, 0.5203], ["C", 0.6667, 1.0, 0.5203], ["C", 0.8333, 0.3333, 0.5203], ["C", 0.0, 0.6667, 0.5203], ["C", 0.0, 0.1667, 0.5203], ["Si", 0.1667, 0.5, 0.4797], ["Si", 0.3333, 0.8333, 0.4797], ["Si", 0.1667, 1.0, 0.4797], ["Si", 0.3333, 0.3333, 0.4797], ["Si", 0.5, 0.6667, 0.4797], ["Si", 0.5, 0.1667, 0.4797], ["Si", 0.6667, 0.5, 0.4797], ["Si", 0.8333, 0.8333, 0.4797], ["Si", 0.6667, 1.0, 0.4797], ["Si", 0.8333, 0.3333, 0.4797], ["Si", 0.0, 0.6667, 0.4797], ["Si", 0.0, 0.1667, 0.4797], ["C", 0.1667, 0.6667, 0.4661], ["C", 0.3333, 0.0, 0.4661], ["C", 0.1667, 0.1667, 0.4661], ["C", 0.3333, 0.5, 0.4661], ["C", 0.5, 0.8333, 0.4661], ["C", 0.5, 0.3333, 0.4661], ["C", 0.6667, 0.6667, 0.4661], ["C", 0.8333, 0.0, 0.4661], ["C", 0.6667, 0.1667, 0.4661], ["C", 0.8333, 0.5, 0.4661], ["C", 0.0, 0.8333, 0.4661], ["C", 0.0, 0.3333, 0.4661], ["Si", 0.1667, 0.6667, 0.4257], ["Si", 0.3333, 0.0, 0.4257], ["Si", 0.1667, 0.1667, 0.4257], ["Si", 0.3333, 0.5, 0.4257], ["Si", 0.5, 0.8333, 0.4257], ["Si", 0.5, 0.3333, 0.4257], ["Si", 0.6667, 0.6667, 0.4257], ["Si", 0.8333, 0.0, 0.4257], ["Si", 0.6667, 0.1667, 0.4257], ["Si", 0.8333, 0.5, 0.4257], ["Si", 0.0, 0.8333, 0.4257], ["Si", 0.0, 0.3333, 0.4257], ["C", 1.0, 0.5, 0.4123], ["C", 0.1667, 0.8333, 0.4123], ["C", 0.0, 0.0, 0.4123], ["C", 0.1667, 0.3333, 0.4123], ["C", 0.3333, 0.6667, 0.4123], ["C", 0.3333, 0.1667, 0.4123], ["C", 0.5, 0.5, 0.4123], ["C", 0.6667, 0.8333, 0.4123], ["C", 0.5, 1.0, 0.4123], ["C", 0.6667, 0.3333, 0.4123], ["C", 0.8333, 0.6667, 0.4123], ["C", 0.8333, 0.1667, 0.4123], ["Si", 1.0, 0.5, 0.3717], ["Si", 0.1667, 0.8333, 0.3717], ["Si", 0.0, 0.0, 0.3717], ["Si", 0.1667, 0.3333, 0.3717], ["Si", 0.3333, 0.6667, 0.3717], ["Si", 0.3333, 0.1667, 0.3717], ["Si", 0.5, 0.5, 0.3717], ["Si", 0.6667, 0.8333, 0.3717], ["Si", 0.5, 1.0, 0.3717], ["Si", 0.6667, 0.3333, 0.3717], ["Si", 0.8333, 0.6667, 0.3717], ["Si", 0.8333, 0.1667, 0.3717], ["C", 0.1667, 0.6667, 0.3582], ["C", 0.3333, 0.0, 0.3582], ["C", 0.1667, 0.1667, 0.3582], ["C", 0.3333, 0.5, 0.3582], ["C", 0.5, 0.8333, 0.3582], ["C", 0.5, 0.3333, 0.3582], ["C", 0.6667, 0.6667, 0.3582], ["C", 0.8333, 0.0, 0.3582], ["C", 0.6667, 0.1667, 0.3582], ["C", 0.8333, 0.5, 0.3582], ["C", 0.0, 0.8333, 0.3582], ["C", 0.0, 0.3333, 0.3582], ["H", 0.1667, 0.6667, 0.3352], ["H", 0.3333, 0.0, 0.3352], ["H", 0.1667, 0.1667, 0.3352], ["H", 0.3333, 0.5, 0.3352], ["H", 0.5, 0.8333, 0.3352], ["H", 0.5, 0.3333, 0.3352], ["H", 0.6667, 0.6667, 0.3352], ["H", 0.8333, 0.0, 0.3352], ["H", 0.6667, 0.1667, 0.3352], ["H", 0.8333, 0.5, 0.3352], ["H", 0.0, 0.8333, 0.3352], ["H", 0.0, 0.3333, 0.3352], ["Si", 0.9991, 0.4986, 0.0005], ["Si", 0.1686, 0.8345, 0.998], ["Si", 0.9973, 0.0005, 0.0007], ["Si", 0.1621, 0.3301, 0.0015], ["Si", 0.3277, 0.6634, 0.9996], ["Si", 0.3309, 0.1691, 0.0005], ["Si", 0.4978, 0.4968, 0.0001], ["Si", 0.663, 0.8334, 0.9999], ["Si", 0.4964, 0.9987, 0.9993], ["Si", 0.6639, 0.3322, 0.001], ["Si", 0.8301, 0.6625, 0.9997], ["Si", 0.8302, 0.1629, 0.0005], ["C", 0.1646, 0.6676, 0.0133], ["C", 0.3319, 0.0011, 0.0125], ["C", 0.1639, 0.1655, 0.0144], ["C", 0.3311, 0.4982, 0.013], ["C", 0.4951, 0.8311, 0.013], ["C", 0.4981, 0.3326, 0.0145], ["C", 0.6642, 0.6662, 0.0126], ["C", 0.8301, 0.9974, 0.0142], ["C", 0.6639, 0.1642, 0.0129], ["C", 0.8327, 0.4985, 0.0138], ["C", 0.9993, 0.832, 0.0115], ["C", 0.9963, 0.3305, 0.0138], ["Si", 0.1664, 0.6674, 0.0537], ["Si", 0.3331, 0.0, 0.0535], ["Si", 0.1662, 0.1666, 0.0544], ["Si", 0.3331, 0.4997, 0.0538], ["Si", 0.4988, 0.8328, 0.0536], ["Si", 0.4995, 0.3332, 0.0543], ["Si", 0.6661, 0.6666, 0.0535], ["Si", 0.8327, 0.9994, 0.0541], ["Si", 0.666, 0.1659, 0.0538], ["Si", 0.8335, 0.4998, 0.054], ["Si", 0.0001, 0.8328, 0.0532], ["Si", 0.999, 0.3325, 0.0542], ["C", 0.1667, 0.5, 0.0674], ["C", 0.3333, 0.8333, 0.0674], ["C", 0.1667, 1.0, 0.0674], ["C", 0.3333, 0.3333, 0.0674], ["C", 0.5, 0.6667, 0.0674], ["C", 0.5, 0.1667, 0.0674], ["C", 0.6667, 0.5, 0.0674], ["C", 0.8333, 0.8333, 0.0674], ["C", 0.6667, 1.0, 0.0674], ["C", 0.8333, 0.3333, 0.0674], ["C", 0.0, 0.6667, 0.0674], ["C", 0.0, 0.1667, 0.0674], ["Si", 0.1667, 0.5, 0.108], ["Si", 0.3333, 0.8333, 0.108], ["Si", 0.1667, 1.0, 0.108], ["Si", 0.3333, 0.3333, 0.108], ["Si", 0.5, 0.6667, 0.108], ["Si", 0.5, 0.1667, 0.108], ["Si", 0.6667, 0.5, 0.108], ["Si", 0.8333, 0.8333, 0.108], ["Si", 0.6667, 1.0, 0.108], ["Si", 0.8333, 0.3333, 0.108], ["Si", 0.0, 0.6667, 0.108], ["Si", 0.0, 0.1667, 0.108], ["C", 0.1667, 0.6667, 0.1215], ["C", 0.3333, 0.0, 0.1215], ["C", 0.1667, 0.1667, 0.1215], ["C", 0.3333, 0.5, 0.1215], ["C", 0.5, 0.8333, 0.1215], ["C", 0.5, 0.3333, 0.1215], ["C", 0.6667, 0.6667, 0.1215], ["C", 0.8333, 0.0, 0.1215], ["C", 0.6667, 0.1667, 0.1215], ["C", 0.8333, 0.5, 0.1215], ["C", 0.0, 0.8333, 0.1215], ["C", 0.0, 0.3333, 0.1215], ["Si", 0.1667, 0.6667, 0.162], ["Si", 0.3333, 0.0, 0.162], ["Si", 0.1667, 0.1667, 0.162], ["Si", 0.3333, 0.5, 0.162], ["Si", 0.5, 0.8333, 0.162], ["Si", 0.5, 0.3333, 0.162], ["Si", 0.6667, 0.6667, 0.162], ["Si", 0.8333, 0.0, 0.162], ["Si", 0.6667, 0.1667, 0.162], ["Si", 0.8333, 0.5, 0.162], ["Si", 0.0, 0.8333, 0.162], ["Si", 0.0, 0.3333, 0.162], ["C", 1.0, 0.5, 0.1754], ["C", 0.1667, 0.8333, 0.1754], ["C", 0.0, 0.0, 0.1754], ["C", 0.1667, 0.3333, 0.1754], ["C", 0.3333, 0.6667, 0.1754], ["C", 0.3333, 0.1667, 0.1754], ["C", 0.5, 0.5, 0.1754], ["C", 0.6667, 0.8333, 0.1754], ["C", 0.5, 1.0, 0.1754], ["C", 0.6667, 0.3333, 0.1754], ["C", 0.8333, 0.6667, 0.1754], ["C", 0.8333, 0.1667, 0.1754], ["Si", 1.0, 0.5, 0.216], ["Si", 0.1667, 0.8333, 0.216], ["Si", 0.0, 0.0, 0.216], ["Si", 0.1667, 0.3333, 0.216], ["Si", 0.3333, 0.6667, 0.216], ["Si", 0.3333, 0.1667, 0.216], ["Si", 0.5, 0.5, 0.216], ["Si", 0.6667, 0.8333, 0.216], ["Si", 0.5, 1.0, 0.216], ["Si", 0.6667, 0.3333, 0.216], ["Si", 0.8333, 0.6667, 0.216], ["Si", 0.8333, 0.1667, 0.216], ["C", 0.1667, 0.6667, 0.2295], ["C", 0.3333, 0.0, 0.2295], ["C", 0.1667, 0.1667, 0.2295], ["C", 0.3333, 0.5, 0.2295], ["C", 0.5, 0.8333, 0.2295], ["C", 0.5, 0.3333, 0.2295], ["C", 0.6667, 0.6667, 0.2295], ["C", 0.8333, 0.0, 0.2295], ["C", 0.6667, 0.1667, 0.2295], ["C", 0.8333, 0.5, 0.2295], ["C", 0.0, 0.8333, 0.2295], ["C", 0.0, 0.3333, 0.2295], ["H", 0.1667, 0.6667, 0.2524], ["H", 0.3333, 0.0, 0.2524], ["H", 0.1667, 0.1667, 0.2524], ["H", 0.3333, 0.5, 0.2524], ["H", 0.5, 0.8333, 0.2524], ["H", 0.5, 0.3333, 0.2524], ["H", 0.6667, 0.6667, 0.2524], ["H", 0.8333, 0.0, 0.2524], ["H", 0.6667, 0.1667, 0.2524], ["H", 0.8333, 0.5, 0.2524], ["H", 0.0, 0.8333, 0.2524], ["H", 0.0, 0.3333, 0.2524], ["O", 0.9654, 0.4689, 0.871], ["Ta", 0.165, 0.1803, 0.698], ["O", 0.7387, 0.5649, 0.8415], ["O", 0.5935, 0.324, 0.8093], ["O", 0.3321, 0.1532, 0.622], ["O", 0.8892, 0.4702, 0.8151], ["Ta", 0.4905, 0.9742, 0.7537], ["Ta", 0.7151, 0.6687, 0.8764], ["O", 0.5105, 0.0328, 0.6229], ["O", 0.6564, 0.8505, 0.9651], ["O", 0.4881, 0.4984, 0.6238], ["O", 0.9839, 0.1192, 0.6811], ["O", 0.1035, 0.5382, 0.7215], ["O", 0.8246, 0.0063, 0.919], ["O", 0.5968, 0.0084, 0.7186], ["O", 0.4769, 0.8608, 0.9167], ["O", 0.3525, 0.7919, 0.7281], ["Ta", 0.9888, 0.1463, 0.938], ["O", 0.8032, 0.4491, 0.9162], ["Ta", 0.7509, 0.308, 0.7915], ["O", 0.1545, 0.3263, 0.9655], ["Nb", 0.8985, 0.0429, 0.8521], ["O", 0.1607, 0.1796, 0.9193], ["O", 0.9812, 0.0036, 0.6234], ["O", 0.3234, 0.8618, 0.6727], ["O", 0.1861, 0.0322, 0.6734], ["O", 0.4968, 0.994, 0.9634], ["Ta", 0.8277, 0.0151, 0.7801], ["O", 0.6605, 0.3062, 0.8667], ["O", 0.8147, 0.6399, 0.965], ["O", 0.0033, 0.4988, 0.6221], ["O", 0.3708, 0.3865, 0.8226], ["Ta", 0.1549, 0.5046, 0.9378], ["O", 0.7993, 0.9419, 0.7405], ["O", 0.7261, 0.0854, 0.669], ["O", 0.5927, 0.1695, 0.7636], ["O", 0.9739, 0.9335, 0.7762], ["Nb", 0.3308, 0.4793, 0.6462], ["O", 0.3218, 0.591, 0.6786], ["O", 0.9992, 0.3246, 0.9203], ["O", 0.1819, 0.4534, 0.779], ["Ta", 0.3069, 0.0044, 0.6506], ["Ta", 0.3404, 0.325, 0.9371], ["O", 0.8204, 0.9428, 0.8173], ["O", 0.5241, 0.5003, 0.8692], ["Ta", 0.9117, 0.5507, 0.6494], ["O", 0.192, 0.009, 0.8149], ["Ta", 0.1709, 0.0195, 0.7701], ["O", 0.2997, 0.9438, 0.7664], ["O", 0.7504, 0.8565, 0.8682], ["O", 0.6823, 0.8516, 0.623], ["O", 0.4932, 0.1577, 0.6689], ["Ta", 0.6857, 0.4889, 0.9392], ["O", 0.3259, 0.1861, 0.9659], ["O", 0.0519, 0.6538, 0.6755], ["Ta", 0.7782, 0.0343, 0.7088], ["O", 0.3078, 0.6493, 0.9646], ["O", 0.0509, 0.0077, 0.8662], ["O", 0.8277, 0.1487, 0.965], ["O", 0.9984, 0.0207, 0.966], ["O", 0.5004, 0.3447, 0.9187], ["O", 0.2639, 0.9409, 0.8982], ["O", 0.1838, 0.8529, 0.6228], ["O", 0.7623, 0.8794, 0.6796], ["O", 0.1223, 0.7727, 0.8448], ["O", 0.1652, 0.3162, 0.7234], ["O", 0.6854, 0.3399, 0.6203], ["O", 0.1753, 0.3465, 0.6228], ["Ta", 0.6573, 0.1969, 0.6496], ["O", 0.17, 0.0649, 0.7294], ["O", 0.8427, 0.1645, 0.8685], ["O", 0.6598, 0.3405, 0.9664], ["O", 0.8875, 0.2212, 0.7223], ["O", 0.9945, 0.1927, 0.7726], ["Ta", 0.9405, 0.5962, 0.8482], ["O", 0.6811, 0.1519, 0.9165], ["Ta", 0.7961, 0.302, 0.8901], ["O", 0.3324, 0.6393, 0.6231], ["O", 0.7785, 0.1584, 0.802], ["O", 0.4958, 0.4818, 0.9646], ["O", 0.0147, 0.495, 0.9658], ["O", 0.0589, 0.206, 0.8295], ["O", 0.6018, 0.9219, 0.7755], ["Ta", 0.1989, 0.3151, 0.8018], ["O", 0.8191, 0.157, 0.622], ["O", 0.8469, 0.6527, 0.6247], ["O", 0.3757, 0.1674, 0.8564], ["O", 0.3035, 0.4729, 0.9224], ["Ta", 0.5212, 0.3578, 0.8439], ["O", 0.1763, 0.6633, 0.9159], ["O", 0.6808, 0.6387, 0.9157], ["O", 0.8863, 0.3945, 0.7614], ["Nb", 0.0454, 0.3794, 0.7454], ["O", 0.9033, 0.6958, 0.8801], ["Ta", 0.2009, 0.9805, 0.8535], ["O", 0.3053, 0.3315, 0.6729], ["Ta", 0.6461, 0.9821, 0.9376], ["O", 0.2609, 0.2199, 0.7766], ["O", 0.1899, 0.8458, 0.9626], ["Ta", 0.2982, 0.8548, 0.9283], ["O", 0.7926, 0.3783, 0.6693], ["Ta", 0.2457, 0.6951, 0.6968], ["Ta", 0.8273, 0.9936, 0.647]]}, "definitions": "The barrier for holes is the channel's valence edge less the insulator's, and that for electrons is the insulator's conduction edge less the channel's. By our own rule, the glass's valence edge passes over one filled level for every 20 anions, which in oxides usually puts it 0.2 to 0.7 eV under the highest, and with nitrogen can put it further. Its conduction edge passes over up to as many empty levels that are spread over fewer than ten atoms.", "run_times": ["r²SCAN and HSE06 on the channel's crystal (8 atoms): 8 s on 16 vCPUs (Intel Xeon).", "melt, quench and vibrations of the glass with PET-MAD, 6 runs (98 atoms): 965 to 2,458 s each on 4 vCPUs (AMD EPYC, Intel Xeon).", "r²SCAN relaxation of the glass in the DFT code, 6 runs (98 atoms): 195 to 579 s each on 16 vCPUs (AMD EPYC, Intel Xeon).", "levels of the glass in the DFT code, once with HSE06 and twice with dielectric-dependent PBE0, 6 runs (98 atoms): 255 to 442 s each on 16 vCPUs (AMD EPYC, Intel Xeon).", "melt and quench of the insulator on the channel with PET-MAD, 10 runs (271 atoms): 1,067 to 1,837 s each on 16 vCPUs (AMD EPYC).", "r²SCAN relaxation of the stack in the DFT code, 10 runs (367 atoms): 214 to 803 s each on 16 vCPUs (AMD EPYC, Intel Xeon)."]}